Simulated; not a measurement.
{"formula": "AgInSe2", "space_group": "I-42d", "property": "barrier to an ion's migration", "of": {"ion": "Ag", "charge": 1, "mechanism": "interstitial", "path": "the easiest"}, "method": {"name": "HSE06 in a supercell, on paths from nudged elastic bands in the learned potential PET-MAD", "program": "The DFT code, with UPET 0.3.1 and ASE 3.30 for the paths", "known_error": "In our tests on 21 barriers of charged defects in insulators, nearly all of them vacancies, HSE06 missed the measured one by 0.16 eV on average and was too low in 17, where r²SCAN missed by 0.13 eV."}, "notes": ["The barrier is the least energy, above the lowest form of one isolated interstitial, at which the hops that were found join into an endless path. The energy to make the interstitial, its binding to other defects, and zero-point motion are left out.", "The supercell has 64 atoms and repeats every 12.2 Å, with the crystal's lattice held. The interstitial is made by adding Ag⁺, against a uniform background charge, so no polaron goes with it. The lattice is r²SCAN+rVV10's, and HSE06's own could give another barrier. Nothing is added to HSE06 for the dispersion forces that the ground state's method has. The potential has no notion of charge, so its own energies may be those of another charge.", "The potential's own figures, the hops' lengths and the size corrections come from structures that the learned potential PET-MAD relaxed and DFT didn't. The potential was trained on r²SCAN, and has no notion of charge.", "Each energy has its own size correction, for the strain between the defect and its periodic copies, which the potential finds in a cell of 320 atoms.", "HSE06 samples the supercell's whole zone with a mesh of 4 k-points.", "The limiting hop is that of DFT's path, and needn't be the one that sets the potential's own barrier.", "The search follows a limited number of forms and hops, and can miss a lower path.", "Fixed settings of the search for hops, unless a run says otherwise: BFGS relaxes the defect's forms to 0.015 eV/Å or for 150 steps, whichever comes first. Each hop is first relaxed halfway along, in up to 5 of the roomiest ways past the atoms in between. Only hops that may bear on a barrier, and a few more, get a band, by one of those ways. Another way gets one only if its middle lies below that band's top, so a lower way can be missed. A band starts with 5 to 9 images between its ends, and has springs of 1 eV/Å² and the improved tangent. FIRE moves it to 0.3 eV/Å or for 25 steps, and then, with its top image climbing and looser limits for the others, to 0.04 eV/Å or for 80 steps. A band that passes a resting place is split there. A top image that hasn't settled is then moved on its own, by BFGS. A hop is given up if its ends relax to other places, if over 0.12 eV/Å is left on its top image, or if an atom jumps over 2.2 Å between images. In a larger cell BFGS relaxes each form and saddle to 0.01 eV/Å or for 110 steps, with a saddle kept from moving along its unstable mode, or along its band if none is found. It counts as lost there if its fastest atom's distance to one of its 4 nearest neighbours changes by over 0.3 Å. Any band still running 120 minutes into the search is stopped, and so is any relaxation at 180 minutes.", "Fixed settings of the denser bands in PET-MAD: up to 12 hops that still have no saddle, and may decide the easiest path or the barrier that was asked for, get such bands from two starts, and keep the lower. Those have 7 to 35 images between their ends, whatever number the run has set, and springs of 5 eV/Å². FIRE moves them whole for up to 250 steps, and only then do their top images climb, by BFGS. They are given up 220 minutes into the search, and in this potential the search's other two limits on time are 180 minutes longer than usual.", "Fixed settings of DFT's correction of a hop: it takes up to 10 quasi-Newton steps, which start from the potential's force constants and move no atom over 0.2 Å. They end once the next is predicted to change the energy by under 0.02 eV, or 0.06 after the last that is allowed, and that change is added. A saddle whose first forces reach 0.15 eV/Å (rms) is also tested by a step off it, if any step is left. HSE06 takes its own such steps after the semilocal functional's, from that one's geometry and force constants wherever it has settled the cell.", "The remaining notes are on the crystal's structure and ground state.", "r²SCAN+rVV10 puts Cu's and Ag's filled d levels too high, so such a compound's gap is typically 0.6 to 1.1 eV too narrow, and can close."], "values": {"barrier_eV": 0.11, "hops_calculated_in_DFT": [{"between": "form C and form B", "length_Å": 1.3, "saddle_above_the_lowest_form_eV": 0.11}, {"between": "form C and form B", "atoms_move_by_Å": [2.71, 1.9], "saddle_above_the_lowest_form_eV": 0.11}, {"between": "form C and form B", "atoms_move_by_Å": [1.9, 1.29], "saddle_above_the_lowest_form_eV": 0.12}, {"between": "form C and form D", "atoms_move_in_step": false, "atoms_move_by_Å": [1.67, 1.45], "saddle_above_the_lowest_form_eV": 0.14}, {"between": "form C and form D", "atoms_move_by_Å": [1.55, 0.76], "saddle_above_the_lowest_form_eV": 0.14}, {"between": "form D and form D", "atoms_move_by_Å": [1.19, 1.19], "saddle_above_the_lowest_form_eV": 0.14}, {"between": "form B and form D", "atoms_move_by_Å": [1.67, 1.49, 1.3], "saddle_above_the_lowest_form_eV": 0.14}, {"between": "form B and form D", "atoms_move_by_Å": [2.21, 0.84], "saddle_above_the_lowest_form_eV": 0.14}, {"between": "form A and form D", "atoms_move_by_Å": [2.59, 1.55], "saddle_above_the_lowest_form_eV": 0.14}, {"between": "form A and form D", "atoms_move_by_Å": [1.67, 1.59], "saddle_above_the_lowest_form_eV": 0.15}, {"between": "form A and form D", "atoms_move_by_Å": [2.56, 1.55], "saddle_above_the_lowest_form_eV": 0.15}, {"between": "form A and form B", "atoms_move_by_Å": [1.99, 1.9], "saddle_above_the_lowest_form_eV": 0.16}], "energy_above_the_lowest_form_eV": {"form A": 0.0, "form C": 0.05, "form B": 0.11, "form D": 0.14}, "size_correction_in_the_barrier_eV": 0.01, "by_the_learned_potential_alone": {"barrier_eV": 0.1, "energies_along_the_limiting_hop_without_size_correction_eV": [0.08, 0.1, 0.1, 0.1, 0.09, 0.1, 0.11, 0.09, 0.07], "limiting_hop_bows_by_Å": 0.7}}, "structure": {"cell": {"a": 6.117, "c": 11.803}, "sites": [["Ag", "4a", 0, 0, 0], ["In", "4b", 0, 0, 0.5], ["Se", "8d", 0.2555, 0.25, 0.125]], "relaxed_in": "r²SCAN+rVV10", "starting_structure": "a measured one from the Crystallography Open Database"}, "ground_state": {"method": "r²SCAN+rVV10", "program": "dft", "energy_above_hull_meV_per_atom": 0, "magnetic_order": "none"}, "notes_on_the_results": {"notes": ["As the potential relaxes it, without DFT, the interstitial can rest in several forms. Form A is at (0.00, 0.00, 0.75), with 4 Se at 2.72 to 2.76 Å, 3 In at 3.12 to 3.25 Å and 3 Ag at 2.84 to 2.91 Å. Form B, which is 0.08 eV higher, is a pair of Ag atoms 2.78 Å apart, in place of one on a site of Ag. Form C, which is 0.09 eV higher, is at (0.25, 0.32, 0.38), with 5 Se at 2.79 to 3.08 Å, 2 In at 3.05 Å and 2 Ag at 2.73 Å. Form D, which is 0.09 eV higher, is a pair of Ag atoms 2.76 Å apart, in place of one on a site of Ag.", "The limiting hop runs uphill nearly all the way, so the barrier is the interstitial's own energy at its upper end, from which it has next to no barrier against falling back.", "Where the potential has the limiting hop's saddle, the Ag that moves farthest has 2 Se at 2.49 to 2.61 Å and 1 Ag at 2.77 Å (of the other atoms the nearest is Se, at 2.99 Å). If its nearest Se at the saddle had stayed where they are in the perfect crystal, they would be 2.13 to 2.37 Å away.", "For comparison, r²SCAN+rVV10 by the DFT code puts the limiting saddle 0.05 eV above the same form of the interstitial, with the same correction for the cell's size, where HSE06 has 0.09. r²SCAN+rVV10's forces were already small for the interstitial and the saddle, which it left as the potential had relaxed them.", "On the interstitial as the potential had relaxed it, HSE06 found forces of 0.11 eV/Å (rms), and took 1 step, which moved atoms by up to 0.10 Å. On the saddle as the potential had relaxed it, HSE06 found forces of 0.11 eV/Å (rms), and took 1 step, which moved atoms by up to 0.15 Å.", "Of 32 candidate hops, the potential has a finished band for 18. The search dropped 12 of the 32 beforehand, for lying over about 5 eV halfway or for sliding to another resting place. With no correction for the cell's size, it has the limiting hop's top at 0.11 eV. The lowest hops that this calculation left to the potential are one from form A to form B, in which 2 atoms move together, by 2.03 and 1.30 Å, with its top at 0.12 eV; one from form A to form D, in which 2 atoms move together, by 2.24 and 1.55 Å, at 0.13 eV; one from form A to form B, in which 2 atoms move together, by 2.73 and 1.90 Å, at 0.14 eV. Those with no finished band include one from form B to form B, in which 2 atoms move, by 2.35 and 2.35 Å, whose roughly relaxed middle lies at 0.34 eV.", "In the supercell the potential has 0.10 eV for the saddle that limits its own easiest path, and on the same structures, with no atom moved, a second potential, PET-OMat, has 0.14 eV."]}, "run_times": {"this_property": ["HSE06 single point (8 atoms, 75 k-points): 22 s on 16 vCPUs (AMD EPYC).", "HSE06 single point, 32 runs (65 atoms, 4 k-points, charged cell): 76 s to 1.8 min each on 32 vCPUs (AMD EPYC), summing to 49 min.", "r²SCAN+rVV10 single point (8 atoms, 75 k-points): 7 s on 4 vCPUs (Intel Xeon 6975P-C).", "r²SCAN+rVV10 single point, 15 runs (65 atoms, 4 k-points, charged cell): 24 to 67 s each on 16 vCPUs, summing to 8.2 min.", "The learned potential PET-MAD, relaxations and nudged elastic bands for an interstitial's hops, then single points of the smaller cell in PET-OMat (65 atoms, at least 18 paths, minima and saddles relaxed again with 321 atoms): 14 min on 16 vCPUs (AMD EPYC).", "The learned potential PET-MAD, finite-difference Hessian to precondition DFT's steps, 16 runs (65 atoms): 39 to 67 s each on 4 vCPUs, summing to 13 min.", "r²SCAN+rVV10 single point (65 atoms, 4 k-points, charged cell): 24 s on 16 vCPUs (AMD EPYC).", "Together these used 33 vCPU-hours."]}}